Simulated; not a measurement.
{"formula": "CaMnO3", "space_group": "R-3", "property": "relaxed structure and formation energy", "method": {"name": "r²SCAN+U (U = 1.7 eV on Mn)", "program": "dft", "known_error": "On oxides and halides with a U in our tests, it missed measured formation enthalpies by 0.03 eV per atom and volumes by 1% on average. Its competing phases and elements may have used any of our builds. Put on one zero, their energies agreed within 0.13 meV per atom in nine of ten, but about one magnetic run in fifty ended in another state."}, "notes": ["A learned potential took the relaxation's first steps, and DFT finished it. No distortion of lower symmetry was looked for, except any that an order of spins or orbitals brings, so the crystal may be unstable against one.", "The hull is built from a list of measured and predicted phases of these elements, in the same method. Most of those were relaxed by a learned potential and then loosely by DFT, which in a few left the potential's cell as it was.", "The energies of the metals with a U, and of O₂, F₂ and Cl₂, each have a shift that is fitted to measured formation enthalpies.", "The formation energy is relative to fcc Ca, Mn's fitted energy and O₂'s fitted energy.", "In our tests on oxides, the gap in r²SCAN with a U missed measured ones by 0.5 eV on average, and was about as often too wide as too narrow.", "r²SCAN+U can choose the wrong magnetic order, or give one to a crystal that really has none."], "values": {"formation_energy_eV_per_atom": -2.503, "energy_above_hull_meV_per_atom": 52, "band_gap_eV": 2.72, "gap_is_direct": false, "least_direct_gap_eV": 2.76, "density_g_per_cm3": 4.12, "volume_Å3_per_atom": 11.53, "magnetic_order": "antiferromagnetic", "kind_of_order_is_decided_in_this_method": true, "net_moment_μB_per_formula_unit": 0.0, "dimensions_of_bonding": 3, "is_polar": false, "nearest_neighbours_Å": {"Mn–O": 1.92, "Ca–O": 2.23}, "neighbours": {"Ca": "6 O (3 at 2.23 and 3 at 2.46 Å) [CaO₆ octahedron, uneven bonds, angles 66 to 103°; 3 more O at 3.28 Å]", "Mn": "6 O at 1.92 Å [MnO₆ octahedron, angles 78 to 100°]", "O": "2 Mn at 1.92 Å (102° apart) and 2 Ca at 2.23 and 2.46 Å"}, "shortest_distances_of_other_pairs_Å": {"Mn–Mn": 2.98, "Ca–Mn": 3.06, "Ca–Ca": 3.14}, "lowest_mixture_of_other_formulas": [{"formula": "Ca2Mn3O8", "space_group": "C2/m", "share_of_atoms": 0.65, "formation_energy_eV_per_atom": -2.432, "structure_is_from": "the Materials Project"}, {"formula": "Ca2MnO4", "space_group": "I4_1/acd", "share_of_atoms": 0.35, "formation_energy_eV_per_atom": -2.784, "structure_is_from": "the Materials Project"}], "energy_above_that_mixture_meV_per_atom": 52}, "measured": ["Measured on CaMnO3 (Pnma): band gap 1.55 eV (onset of optical conductivity).", "Measured on CaMnO3 (Pnma): formation enthalpy -1238 kJ/mol (powder).", "Measured on CaMnO3 (Pnma): formation enthalpy -1238 kJ/mol, or -2.566 eV/atom (powder).", "Measured on CaMnO3 (Pnma): optical gap 1.55 eV (at room temperature, from the onset of optical conductivity)."], "structure": {"cell": {"a": 5.159, "c": 15.006}, "sites": [["Ca", "6c", 0, 0, 0.1341], ["Mn", "6c", 0, 0, 0.3381], ["O", "18f", 0.0115, 0.3972, 0.9286]], "relaxed_in": "r²SCAN+U (U = 1.7 eV on Mn)", "before_relaxation": {"source": "a calculated one from the Open Quantum Materials Database", "space_group": "R-3", "cell": {"a": 5.188, "c": 14.895}, "sites": [["Ca", "6c", 0, 0, 0.1341], ["Mn", "6c", 0, 0, 0.3387], ["O", "18f", 0.0117, 0.3954, 0.9273]]}}, "notes_on_the_results": {"notes": ["Through its 6 O, Ca shares a face with 1 Mn, edges with 3 Ca, and corners with 9 Mn. Through its 6 O, Mn shares a face with 1 Ca, edges with 3 Mn, and corners with 9 Ca.", "Another structure of this formula, one from the Materials Project in space group Pnma, lies 40 meV per atom below the crystal. That structure has a formation energy of −2.542 eV per atom and 10.4 Å³ per atom, and is listed with 20 atoms in its primitive cell. On its own mesh of k-points, that structure's gap is 1.5 eV in r²SCAN+U (a full calculation may find another magnetic order, and a gap that differs by about 1 eV). The Materials Project or the COD lists a sample in that space group.", "The relaxed crystal is itself among the listed phases, one built by analogy with a form of MgMnO₃.", "Occupations of the d shells' natural orbitals, out of 1 for each spin, with U = 1.7 eV on Mn: Mn, majority 0.99 × 3, 0.49 × 2 and minority 0.32 × 2, 0.14 × 2, 0.11.", "The band gap is indirect, from the zone-boundary point k = (0.5, 0, 0.5) to a point near k = (0.64, −0.35, 0.53). The least direct gap lies at a point near k = (0.64, −0.31, 0.48). Here k is in the reciprocal axes of the conventional cell."]}, "run_times": {"relaxation_and_ground_state": ["The learned potential PET-OMat, first guess at the structure, which DFT may not use (10 atoms): 8 s on 4 vCPUs (AMD EPYC).", "r²SCAN+U single point, 9 runs (spin-polarised): from 6 s (10 atoms, 98 k-points, light settings) to 19 s (10 atoms, 7×7×7 k-mesh) on 4 vCPUs (AMD EPYC), summing to 83 s.", "r²SCAN+U single point, 4 runs (20 atoms, spin-polarised, light settings): from 7 s (64 k-points) to 10 s (54 k-points) on 16 vCPUs (AMD EPYC), summing to 33 s.", "r²SCAN+U relaxation, 2 runs (10 atoms, 98 k-points, spin-polarised): 8 s (6 steps) and 8 s (5 steps) on 16 vCPUs (AMD EPYC).", "r²SCAN+U single point (10 atoms, 98 k-points, light settings): 5 s on 4 vCPUs (AMD EPYC).", "r²SCAN+U single point with band energies, 3 runs (10 atoms, 7×7×7 k-mesh, spin-polarised): from 12 s (bands at 52 k-points) to 14 s (bands at 92 k-points) on 16 vCPUs (AMD EPYC), summing to 38 s.", "Together these used 30 vCPU-minutes."]}}